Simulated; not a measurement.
{"formula": "Al8C3N4", "space_group": "R-3m", "property": "Seebeck coefficient against doping and temperature", "of": {"carriers": "holes"}, "method": {"name": "Boltzmann equation at a constant relaxation time, on r²SCAN's bands with spin–orbit coupling", "program": "The DFT code and BoltzTraP2 26.3.1", "known_error": "In our tests on six undoped semimetals at 300 K, it had the wrong sign in four, and missed the measured coefficients by 9 to 177 μV/K. In later tests with the DFT code on ScAs and WSi₂, whose bands overlap by over 1 eV, it had the right signs, and missed their small coefficients by up to 7 μV/K. Our only test on a doped crystal whose bands overlap by over 0.1 eV in r²SCAN was Cu₃SbSe₄, which is really a semiconductor, and there it missed measured coefficients by up to 340 μV/K. Our checks add no k-points between the lines that a note describes, so a value can occasionally be off by several times what they show, above all where many bands cross near an edge, as in a supercell."}, "notes": ["Each mass is that of one parabolic band with as many holes and the same conductivity or Seebeck coefficient. Those are of the holes alone, and count the undoped crystal's own among them.", "While one sign of carrier conducts, the coefficient depends on how the relaxation time changes with energy, and not on its length. The second set of values has scattering in proportion to the density of states, which in doped crystals missed measurements by more, nearly always falling short, and sometimes had the wrong sign. Among undoped semimetals it had the measured sign in CoSi, NbP, NbAs, TaAs and ScAs, but on r²SCAN's bands not in Fe₂VAl.", "Doping only moves the Fermi level in the static crystal's bands, which is crude at 10²¹ per cm³. Phonon drag and polarons are left out, and whether the crystal can be so doped or so heated isn't calculated."], "caution": "Some of these results are doubtful; see the notes after them.", "values": {"net_doping_per_cm3": [1e+18, 1e+19, 1e+20, 1e+21], "seebeck_coefficient_microvolt_per_K": {"300 K": [0, 0, 0, -1], "600 K": [-1, -1, -1, -2], "900 K": [-3, -3, -3, -2]}, "seebeck_coefficient_with_scattering_by_density_of_states_microvolt_per_K": {"300 K": [0, 0, 0, -3], "600 K": [-12, -12, -10, -8], "900 K": [-33, -33, -31, -19]}, "seebeck_coefficient_by_axis_microvolt_per_K": {"a": {"300 K": [0, 0, 0, -1], "600 K": [-1, -1, -1, -2], "900 K": [-3, -3, -3, -2]}, "c": {"300 K": [10, 10, 10, 8], "600 K": [19, 19, 19, 15], "900 K": [26, 26, 25, 17]}}, "conductivity_over_relaxation_time_1e18_per_ohm_m_s": {"300 K": [77, 77, 77, 76], "600 K": [77, 77, 77, 76], "900 K": [77, 77, 77, 76]}, "conductivity_over_relaxation_time_by_axis_1e18_per_ohm_m_s": {"a": {"300 K": [120, 120, 120, 110], "600 K": [110, 110, 110, 110], "900 K": [120, 120, 120, 110]}, "c": {"300 K": [0.043, 0.043, 0.044, 0.05], "600 K": [0.043, 0.043, 0.044, 0.05], "900 K": [0.043, 0.043, 0.043, 0.049]}}, "undoped_seebeck_coefficient_microvolt_per_K": {"300 K": 0, "600 K": -1, "900 K": -3}, "undoped_seebeck_coefficient_with_scattering_by_density_of_states_microvolt_per_K": {"300 K": 0, "600 K": -12, "900 K": -33}, "undoped_seebeck_coefficient_by_axis_microvolt_per_K": {"a": {"300 K": 0, "600 K": -1, "900 K": -3}, "c": {"300 K": 10, "600 K": 19, "900 K": 26}}, "undoped_conductivity_over_relaxation_time_1e18_per_ohm_m_s": {"300 K": 77, "600 K": 77, "900 K": 77}, "undoped_conductivity_over_relaxation_time_by_axis_1e18_per_ohm_m_s": {"a": {"300 K": 120, "600 K": 110, "900 K": 120}, "c": {"300 K": 0.043, "600 K": 0.043, "900 K": 0.043}}, "undoped_carriers_of_each_sign_per_cm3": {"300 K": 1.2e+21, "600 K": 1.2e+21, "900 K": 1.2e+21}, "fermi_level_below_the_valence_band_top_eV": {"300 K": [0.21, 0.21, 0.22, 0.33], "600 K": [0.21, 0.21, 0.22, 0.33], "900 K": [0.21, 0.21, 0.22, 0.33]}, "conductivity_mass_in_electron_masses": {"300 K": [1.7, 1.7, 1.7, 1.6], "600 K": [1.7, 1.7, 1.7, 1.7], "900 K": [1.7, 1.7, 1.7, 1.7]}, "seebeck_mass_in_electron_masses": {"300 K": [1.3, 1.3, 1.3, 1.1], "600 K": [1.3, 1.3, 1.3, 1.2], "900 K": [1.3, 1.3, 1.3, 1.2]}, "overlap_of_these_bands_eV": 0.69}, "structure": {"cell": {"a": 3.213, "c": 55.348}, "sites": [["Al", "6c", 0, 0, 0.0627], ["Al", "6c", 0, 0, 0.1501], ["Al", "6c", 0, 0, 0.2252], ["Al", "6c", 0, 0, 0.3158], ["C", "3a", 0, 0, 0], ["C", "6c", 0, 0, 0.1901], ["N", "6c", 0, 0, 0.0958], ["N", "6c", 0, 0, 0.2826]], "relaxed_in": "r²SCAN", "starting_structure": "a measured one from the Crystallography Open Database"}, "ground_state": {"method": "r²SCAN", "program": "dft", "energy_above_hull_meV_per_atom": 116, "magnetic_order": "none"}, "notes_on_the_results": {"notes": ["The undoped crystal's own electrons and holes change the coefficient by 10 μV/K or more up to 10²¹ per cm³ at 300 K, up to 10²¹ at 600 K and up to 10²¹ at 900 K, and the second set's often at heavier doping and lower temperature too. Those values, of which some even have their sign reversed, hang on the overlap, and on giving electrons and holes the same relaxation time. r²SCAN can close a real gap. HSE06 gives these bands no gap.", "The bands have an overlap of 0.69 eV, against an overlap of 0.73 eV without spin–orbit coupling. A narrow gap or an overlap can change much with the method, and these results with it.", "The sums count the calculated bands' states within 1.2 eV of the band edges, with BoltzTraP2's limit on the Fermi function's argument (fd._FD_XMAX) set to 60. For the second set, our script finds the mean squared velocity at each energy in bins of 0.005 meV, on up to eight randomly shifted k-meshes.", "BoltzTraP2 interpolated the bands from 2,317 k-points that symmetry leaves distinct, and misses further points in and around the overlap by about 1 meV. The crystal's lattice planes lie up to 18.4 Å apart, so each k-point near a band edge was put on a line of 16 across the zone, at right angles to those planes. As a check, the sums were repeated with lines of half as many, and with a Fourier series that is smoother from one line to the next, and on a coarser mesh of the interpolated bands, each time with other random shifts. That changes the given tables of Seebeck coefficients and conductivities by 1% or less, with a coefficient's size taken as at least 86 μV/K and at most 500.", "If the real crystal has a gap, even HSE06 may leave it too narrow or closed, since the structure was relaxed without one, which can move the bonds that set it.", "The undoped values hang on the overlap, and the coefficient above all on the assumption that electrons and holes have the same relaxation time.", "The values without an axis are for grains of all orientations side by side. It can conduct under 5% as well along c as it does at best, so the coefficient there is of little use, and a few carriers of the other sign can set it.", "No doping that was calculated gives the coefficient the carriers' own sign, so they have no power factor."]}, "run_times": {"this_property": ["r²SCAN+SOC single point with band energies, 11 runs (15 atoms, 338 k-points): from 9 s (bands at 33 k-points) to 68 s (bands at 236 k-points) on 16 vCPUs, summing to 6.1 min.", "BoltzTraP2, band interpolation and Boltzmann transport, 4 runs (15 atoms, 6 bands): from 15 s (1,169 irreducible k-points) to 2.0 min (2,317 irreducible k-points) on 4 vCPUs (AMD EPYC), summing to 5.6 min.", "Together these used 2.0 vCPU-hours."]}}